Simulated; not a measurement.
{"formula": "Ni3Pd", "space_group": "I4/mmm", "property": "magnetocrystalline anisotropy and orbital moments", "method": {"name": "r²SCAN with spin–orbit coupling, in the projected form, by second variation, summed by tetrahedra", "program": "dft", "known_error": "On 20 ferromagnetic metals in our tests, given their measured structures and orders, it had the measured easy direction for 16 and the anisotropy constant within a factor of two for 10, but another order can reverse its sign. r²SCAN has no unique form for spins that can tilt. On 60 random magnets with small cells, in the DFT code but with smearing, older PAW data and coarser k-meshes, the spin–orbit part in its multicollinear form, which we trust less, differed from the projected form's by a median of 21%, and had the other sign for 6. In the projected form, second variation came within 10% of self-consistent runs for 56 of the 58 of those that had both."}, "notes": ["The anisotropy field is 2K/M, the magnetic hardness is √(K/μ₀M²), and the bound on the energy product is for a coercivity as large as that field.", "The anisotropy is for 0 K, and includes the dipolar energy. We haven't tested the orbital moments against measurements.", "An element's sites are numbered as they come in the structure.", "The remaining notes are on the crystal's structure and ground state.", "r²SCAN can give a metal moments that are too large, or that the real one lacks, and can choose the wrong order."], "structure": {"cell": {"a": 3.61, "c": 7.205}, "sites": [["Ni", "2a", 0, 0, 0], ["Ni", "4d", 0, 0.5, 0.25], ["Pd", "2b", 0, 0, 0.5]], "relaxed_in": "r²SCAN", "starting_structure": "a calculated one from the Alexandria database"}, "values": {"anisotropy_constant_MJ_per_m3": 0.23, "anisotropy_energy_meV_per_magnetic_atom": 0.022, "easy_axis": "c", "direction_is_clear_of_the_k_point_error": true, "anisotropy_field_T": 0.85, "magnetic_hardness_parameter": 0.79, "bound_on_the_energy_product_kJ_per_m3": 90, "spin_magnetisation_T": 0.67, "orbital_moments_μB": {"spins along c": {"Ni1": 0.062, "Ni2": 0.064, "Pd": 0.028}, "spins along a": {"Ni1": 0.059, "Ni2": 0.063, "Pd": 0.029}}}, "measured": ["Measured on Ni0.75Pd0.25 (alloy, Fm-3m): saturation moment per atom 0.59 μB."], "ground_state": {"method": "r²SCAN", "program": "dft", "energy_above_hull_meV_per_atom": 48, "magnetic_order": "ferromagnetic"}, "notes_on_the_results": {"notes": ["Spin–orbit coupling is added to the collinear state by second variation. In r²SCAN the spin moments within atomic spheres are Ni1 0.88, Ni2 0.88, Pd 0.31 μB. The magnetic atoms are taken to be those of Ni1 and Ni2.", "The easy axis is c. Spins at right angles to it, along a, cost 0.0222 meV per magnetic atom more, so K = 0.227 MJ/m³, to within about 0.061 from the k-points and how they are summed.", "In meV per magnetic atom, the energy along a less that along c is made of +0.0208 from spin–orbit coupling in second variation with smearing, +0.0015 from removing the smearing and +0.0000 from the dipolar fields between the atoms (without a sample's shape). Half the change in each element's spin–orbit energy is Ni +0.0164, Pd +0.0050. That splits what two elements cause together equally between them, and would add up to the first part if second order were exact.", "Orbital moments are means over a site's atoms, projected on orthogonalised (Löwdin) atomic orbitals, in second variation, and positive where parallel to the atom's spin.", "The dipolar part is summed over the spin density of the run without spin–orbit coupling. It leaves out each atom's field on itself, taking an atom to be all the points that lie nearest to it.", "In its projected form, r²SCAN sees the spin density only along the direction that is being tested, so a tilt of the spins away from that direction has no exchange field.", "The finest k-mesh has 23,328 points. The directions' energies are summed on it by tetrahedra, which have no smearing but converge more slowly with the k-mesh. The density, the spin and orbital moments and the elements' shares have a Gaussian smearing of 0.1 eV. The PAW data and the cutoff, of 528 eV, are the defaults of the DFT code."]}, "run_times": {"this_property": ["r²SCAN single point (4 atoms, 864 k-points, spin-polarised): 11 s on 4 vCPUs (Intel Xeon).", "NumPy and SciPy, dipolar sum over the spin density: 1 s on 4 vCPUs (Intel Xeon).", "r²SCAN single point with force-theorem magnetic anisotropy, continued from the converged state, 2 runs (4 atoms, 864 k-points, spin-polarised): 73 s (6,912-point k-mesh for the non-self-consistent bands) and 2.5 min (23,328-point k-mesh for the non-self-consistent bands) on 4 vCPUs (Intel Xeon).", "Together these used 16 vCPU-minutes."]}}